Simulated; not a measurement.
{"formula": "ZnInGa2", "space_group": "P2_1/m", "property": "orbital make-up of the electronic states", "method": {"name": "r²SCAN, with Löwdin's projections of the states", "program": "our DFT code", "known_error": "In our tests on 61 crystals, our DFT code and VASP agreed within 0.05 eV on a centre and 1 point on a share nine times in ten, but another choice of orbitals often changes a share by 10 to 60% of itself, and typically moves a centre by 0.1 eV, or by 0.3 for an early metal's d and 0.7 for a metal's p."}, "notes": ["Our DFT code projects the states on free atoms' orbitals, made orthogonal by Löwdin's method, and our own script averages over energy, so counts and shares are approximate.", "A shell's centre is the mean energy of the middle 80% of its filled states, over all its element's atoms, and its marks are the means around their 10% and 90% points. Its count includes its share of the bonds, so a formally empty shell has one too.", "In our tests against measurement (in arXiv:1505.05245 and arXiv:2007.11150), r²SCAN put the d states of Zn and Cd 1.6 to 3.2 eV too high.", "Energies are from the Fermi level, and states are counted down to −17 eV. A shell may have gaps between its marks, so its centre is a mean and needn't be a level. Weight in a distant band can pull a mark far out, and the centre too.", "Densities of states are of both spins, and are converged to about 5%, except beside narrow peaks and in dips. Those at the Fermi level are averaged over about 0.1 eV, so beside a steep edge they take in its tail.", "The rest of the states lies in shells that aren't named, such as most elements' outer s, or in no orbital, as between the atoms. Most metals' empty p shells aren't projected on, so their neighbours' counts and shares take in part of that weight.", "These states are calculated without spin–orbit coupling, which would split In 5p."], "structure": {"cell": {"a": 4.07, "b": 8.201, "c": 4.921, "beta": 108.58}, "sites": [["Zn", "2e", 0.2549, 0.25, 0.4329], ["In", "2e", 0.9181, 0.25, 0.8617], ["Ga", "4f", 0.3351, 0.5338, 0.7164]], "relaxed_in": "r²SCAN", "starting_structure": "a calculated one from the Alexandria database"}, "values": {"filled_shells": {"Zn 3d": {"electrons_per_atom": 9.9, "centre_eV": -7.9, "lower_mark_eV": -8.1, "upper_mark_eV": -7.6}, "In 5s": {"electrons_per_atom": 1.3, "centre_eV": -4.75, "lower_mark_eV": -9.0, "upper_mark_eV": -1.0}, "In 5p": {"electrons_per_atom": 1.8, "centre_eV": -4.11, "lower_mark_eV": -9.0, "upper_mark_eV": -0.6}, "Ga 4s": {"electrons_per_atom": 1.3, "centre_eV": -5.6, "lower_mark_eV": -9.6, "upper_mark_eV": -1.3}, "Ga 4p": {"electrons_per_atom": 2.1, "centre_eV": -3.8, "lower_mark_eV": -8.5, "upper_mark_eV": -0.7}}, "states_at_the_fermi_level_per_eV_per_atom": 0.32, "mean_states_per_eV_per_atom_in_ranges_from_the_fermi_level": {"−1.5 to 0 eV": 0.37, "−0.3 to 0 eV": 0.33, "0 to 0.3 eV": 0.33, "0 to 1.5 eV": 0.36}, "shares_at_the_fermi_level_percent": {"Ga 4p": 43, "In 5p": 22, "Ga 4s": 15, "In 5s": 9, "Zn 3d": 1, "the rest": 10}, "states_at_the_fermi_level_per_eV_per_atom_of_its_element": {"Zn 3d": 0.011, "In 5s": 0.12, "In 5p": 0.28, "Ga 4s": 0.094, "Ga 4p": 0.27}}, "ground_state": {"method": "r²SCAN", "program": "our DFT code", "energy_above_hull_meV_per_atom": 89, "magnetic_order": "none"}, "notes_on_the_results": {"notes": ["Within 1.5 eV of the Fermi level the density of states, per eV and atom and averaged over about 0.1 eV, is highest (0.41) at the upper end of that range. Within 1.5 eV of the Fermi level it is lowest (0.32) at the Fermi level."]}, "run_times": {"this_property": ["Our DFT code, r²SCAN single point with density of states (8 atoms, 360 k-points, 1,904-point k-mesh for the density of states): 31 s on 16 vCPUs (AMD EPYC)."]}}